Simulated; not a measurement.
{"film": "amorphous Ga–Zn oxide (Ga:Zn = 1:2)", "defect": "none", "method": "Plane-wave PAW DFT in VASP 6.6.1, with the potentials In_d, Ga_d_GW, Zn, O and H, at 450 eV, in a periodic amorphous cell of about 72 metal atoms, made self-consistent at the one k-point (¼, ¼, ¼). Each run begins with a rough one in PBEsol, which in a charged cell gives a BRMIX warning, as it starts from neutral atoms. Every run is a single point at a structure that r²SCAN relaxed in our DFT code, in a cell that a learned potential had quenched. r²SCAN and LAK are meta-GGAs, and HSE06 is a screened hybrid. A quadrupole coupling, as NMR sees it, is C_Q = eQV_zz/h, where V_zz is the largest principal value in size of the electric field gradient at the nucleus, with the atoms at rest and no spin. η is that tensor's asymmetry, from 0 to 1, and near 1 the sign of C_Q means little. Q is 2.85783 for ²H, −25.58 for ¹⁷O, 772 for ¹¹⁵In, 107 for ⁷¹Ga and 122 for ⁶⁷Zn, in mb (Pyykkö, Mol. Phys. 116, 1328, 2018), the last good to 8%. The cores are frozen, so their polarisation is left out. Semicore r²SCAN frees the s and p shells under the metals' d shells, with their _sv_GW potentials at 520 eV. In, Ga and Zn count as bonded to O within 2.65, 2.35 and 2.5 Å, and to H within 2.45, 2.2 and 2.25, and H to O within 1.3.", "film's_making": "The film is modelled by 7 cubic, periodic and stoichiometric cells of 156 atoms, with no surface and no hydrogen of their own. A learned potential cooled each from a melt, at 30 K/ps from 1,900 to 700 K, at no pressure. Most compositions were cooled more slowly, but those like this one then tend to crystallise. 1 more of this film's cells was dropped for beginning to crystallise. r²SCAN relaxed the cells to zero pressure, though a cube keeps a shear stress of about 1 GPa, and aged them: it put a vacancy (neutral, and +2) or a proton at each O, or a hydride beside each metal atom, relaxed, undid that and relaxed again, and kept any form that was over 0.04 eV lower with no O–O or metal–metal bond. A wider search can still find lower ones. A sputtered or ALD film isn't made so, and its structure may differ.", "known_errors": "Against PySCF's r²SCAN with all electrons in 11 small molecules, the gradients at In, Ga and Zn were on average 10 to 12% too small with the usual potentials, and 2 to 4% with semicore ones, which free the next s and p shells. With either they were about 4% too small at O, and 3% too large at H. In four cells of amorphous InGaZnO₄, semicore potentials raised In's by 10%, Ga's by 9% and Zn's by 4%. No value here is corrected for that. In five defects' cells with the usual potentials, a cutoff of 600 eV or four k-points moved an element's in r²SCAN by under 1% on average. No larger cell was tried, and no second code has repeated a film.", "lab_check": "Against seven measured couplings of Zn, Ga and O in crystalline oxides and hydroxides, r²SCAN's median miss was 20%, which misses our bar of 15%, LAK's 20% and HSE06's 18%. r²SCAN's were 20 to 26% too small at three Ga, 43% at the one Zn, and up to 17% too large at three O. With semicore potentials, which we tried afterwards, its median miss was 18%. We found none at In or H, or in a film.", "series": "Quadrupole couplings: perfect cells of amorphous Ga–Zn oxide (Ga:Zn = 1:2)", "cell": {"name": "cell 4", "atoms": "Ga24 Zn48 O84", "side_Å": 12.56, "film's_density_g/cm³": 5.14}, "⁷¹Ga": {"columns": "the atom (and its neighbours), its shortest and longest bonds in Å, C_Q in MHz in r²SCAN, LAK, HSE06 and semicore r²SCAN, and η in r²SCAN", "rows": ["0 (4 O) 1.81 1.89 -12.1 -12.1 -12.7 -13.5 0.75", "1 (4 O) 1.84 1.87 10.0 9.9 10.3 10.9 0.36", "2 (4 O) 1.81 1.89 15.1 15.3 15.6 16.1 0.60", "3 (4 O) 1.80 1.88 14.6 14.5 15.0 15.9 0.69", "4 (4 O) 1.82 1.89 -12.8 12.8 13.3 -14.3 0.99", "5 (4 O) 1.83 1.86 -7.8 -7.8 -8.1 -7.9 0.80", "6 (4 O) 1.82 1.90 21.3 21.3 22.1 23.2 0.20", "7 (4 O) 1.81 1.86 12.2 12.3 12.8 13.5 0.47", "8 (5 O) 1.86 2.13 -10.4 -10.5 -10.8 -11.3 0.38", "9 (4 O) 1.82 1.85 7.5 7.4 7.8 8.2 0.25", "10 (5 O) 1.86 2.03 -13.0 -12.9 -13.5 -13.8 0.14", "11 (4 O) 1.80 1.88 18.0 17.9 18.5 19.8 0.45", "12 (5 O) 1.83 2.24 22.0 22.3 22.6 23.1 0.57", "13 (5 O) 1.87 2.04 -7.5 -7.6 -7.9 -7.9 0.86", "14 (4 O) 1.86 1.92 22.8 23.0 23.6 24.9 0.48", "15 (4 O) 1.83 1.86 18.2 18.1 18.9 20.0 0.44", "16 (4 O) 1.84 1.89 -11.9 12.0 12.5 -13.6 0.99", "17 (4 O) 1.84 1.88 -17.9 -17.8 -18.7 -19.1 0.71", "18 (4 O) 1.81 1.90 19.1 19.2 20.1 20.3 0.67", "19 (5 O) 1.84 2.12 -11.1 -11.3 -11.6 -11.9 0.64", "20 (4 O) 1.84 1.86 10.1 10.2 10.6 11.3 0.59", "21 (4 O) 1.83 1.86 16.4 16.3 17.0 18.1 0.43", "22 (4 O) 1.82 1.94 24.6 24.7 25.5 26.7 0.37", "23 (4 O) 1.80 1.88 -11.4 -11.3 -12.0 -12.2 0.85"], "mean_size_of_C_Q_MHz": {"all": {"r²SCAN": 14.5, "LAK": 14.5, "HSE06": 15.1, "semicore r²SCAN": 15.7}, "the 19 with 4 O": {"r²SCAN": 14.9, "LAK": 14.9, "HSE06": 15.5, "semicore r²SCAN": 16.3}, "the 5 with 5 O": {"r²SCAN": 12.8, "LAK": 12.9, "HSE06": 13.3, "semicore r²SCAN": 13.6}}}, "⁶⁷Zn": {"columns": "the atom (and its neighbours), its shortest and longest bonds in Å, C_Q in MHz in r²SCAN, LAK, HSE06 and semicore r²SCAN, and η in r²SCAN", "rows": ["24 (5 O) 1.97 2.47 17.6 17.9 17.6 18.6 0.88", "25 (4 O) 1.88 2.40 47.6 48.2 48.2 49.5 0.73", "26 (4 O) 1.91 2.03 -21.4 -21.6 -22.4 -22.2 0.10", "27 (4 O) 1.91 2.06 -13.7 -13.9 -14.3 -14.4 0.72", "28 (4 O) 1.91 2.06 -22.4 -22.7 -23.7 -23.2 0.77", "29 (5 O) 1.99 2.23 16.2 16.5 16.2 16.9 0.34", "30 (5 O) 1.95 2.26 21.8 22.4 22.0 22.9 0.13", "31 (4 O) 1.93 2.06 -17.3 -17.5 -18.1 -18.8 0.97", "32 (4 O) 1.91 2.06 21.3 21.7 21.8 22.0 0.11", "33 (4 O) 1.88 2.11 -25.6 -25.7 -26.9 -26.2 0.73", "34 (4 O) 1.93 2.04 16.1 16.6 16.7 16.7 0.77", "35 (4 O) 1.90 2.07 31.8 32.4 32.3 32.5 0.23", "36 (4 O) 1.96 2.03 -13.4 -13.7 -13.9 -13.7 0.61", "37 (4 O) 1.91 2.11 24.3 24.9 24.7 25.0 0.61", "38 (4 O) 1.94 2.14 -17.2 -17.3 -17.7 -19.0 0.82", "39 (4 O) 1.90 2.04 24.1 24.5 24.9 23.9 0.90", "40 (3 O) 1.87 1.95 48.4 49.1 49.4 50.1 0.53", "41 (4 O) 1.89 2.03 -22.1 -22.3 -23.2 -22.2 0.68", "42 (4 O) 1.95 2.04 -16.0 -16.1 -16.6 -17.1 0.65", "43 (4 O) 1.93 2.04 -14.4 -14.5 -14.9 -14.9 0.24", "44 (4 O) 1.95 2.18 19.8 20.2 20.3 20.4 0.81", "45 (4 O) 1.89 2.09 25.0 25.5 25.4 25.2 0.68", "46 (4 O) 1.91 2.07 31.7 32.2 32.1 32.5 0.24", "47 (4 O) 1.86 2.21 44.4 45.0 44.6 46.8 0.69", "48 (3 O) 1.85 2.00 51.1 51.5 52.4 53.4 0.68", "49 (4 O) 1.95 2.12 30.4 30.9 30.9 31.4 0.55", "50 (4 O) 1.93 2.13 16.8 17.1 17.1 17.0 0.67", "51 (4 O) 1.91 2.16 -25.0 -25.2 -26.2 -25.7 0.78", "52 (3 O) 1.88 1.95 52.3 53.2 52.7 54.1 0.31", "53 (4 O) 1.95 2.05 25.0 25.4 25.3 26.1 0.15", "54 (4 O) 1.87 2.06 -23.2 -23.5 -24.5 -24.1 0.80", "55 (4 O) 1.86 2.03 30.2 30.6 30.7 31.1 0.91", "56 (4 O) 1.95 1.98 10.5 10.6 -10.8 10.3 0.97", "57 (4 O) 1.94 2.02 15.4 15.7 -15.7 15.9 0.95", "58 (5 O) 1.94 2.23 28.1 28.8 28.3 29.7 0.51", "59 (4 O) 1.87 2.16 28.6 29.2 29.3 28.7 0.78", "60 (4 O) 1.92 2.03 16.9 17.2 17.5 17.8 0.94", "61 (5 O) 1.91 2.48 33.8 34.4 34.6 34.1 0.89", "62 (4 O) 1.90 2.02 28.2 28.6 28.6 28.8 0.38", "63 (4 O) 1.91 2.10 34.1 34.9 34.3 35.3 0.41", "64 (4 O) 1.96 2.08 -22.8 -23.1 -23.6 -22.7 0.90", "65 (5 O) 1.90 2.45 35.5 36.2 36.0 36.3 0.78", "66 (4 O) 1.93 2.09 37.1 37.8 37.4 37.7 0.35", "67 (4 O) 1.96 2.16 31.5 32.2 31.8 32.5 0.19", "68 (3 O) 1.83 1.94 53.3 54.1 54.1 55.0 0.44", "69 (4 O) 1.94 2.03 15.6 15.9 -16.0 15.9 0.98", "70 (5 O) 1.98 2.26 10.5 10.7 10.5 11.6 0.85", "71 (5 O) 1.97 2.34 11.5 11.8 11.6 11.3 0.79"], "mean_size_of_C_Q_MHz": {"all": {"r²SCAN": 25.9, "LAK": 26.3, "HSE06": 26.4, "semicore r²SCAN": 26.7}, "the 4 with 3 O": {"r²SCAN": 51.3, "LAK": 52.0, "HSE06": 52.2, "semicore r²SCAN": 53.1}, "the 36 with 4 O": {"r²SCAN": 23.9, "LAK": 24.3, "HSE06": 24.5, "semicore r²SCAN": 24.6}, "the 8 with 5 O": {"r²SCAN": 21.9, "LAK": 22.3, "HSE06": 22.1, "semicore r²SCAN": 22.7}}}, "¹⁷O": {"columns": "the atom (and its neighbours), its shortest and longest bonds in Å, C_Q in MHz in r²SCAN, LAK, HSE06 and semicore r²SCAN, and η in r²SCAN", "rows": ["72 (GaZn3) 1.93 2.06 -1.94 -1.90 -2.01 -1.95 0.78", "73 (Ga3) 1.85 1.89 5.80 5.38 6.04 5.82 0.23", "74 (Ga2Zn2) 1.88 2.11 -3.27 -3.15 -3.40 -3.28 0.54", "75 (Ga3) 1.84 2.03 4.86 4.49 5.02 4.88 0.04", "76 (GaZn3) 1.86 2.09 -2.79 -2.67 -2.89 -2.80 0.24", "77 (Ga2Zn2) 1.87 2.13 -1.41 -1.40 -1.45 -1.42 0.48", "78 (GaZn3) 1.87 2.18 -2.46 -2.37 -2.57 -2.48 0.77", "79 (Zn4) 1.90 2.03 -2.21 -2.05 -2.29 -2.19 0.90", "80 (Ga2Zn) 1.80 2.02 5.12 4.68 5.31 5.13 0.62", "81 (Ga2Zn) 1.87 2.11 4.91 4.63 5.07 4.91 0.59", "82 (Ga2Zn) 1.85 2.04 4.94 4.64 5.12 4.95 0.39", "83 (Ga2Zn) 1.84 1.95 3.84 3.51 4.04 3.84 0.36", "84 (GaZn3) 1.86 2.16 -3.49 -3.38 -3.60 -3.49 0.65", "85 (GaZn3) 1.88 2.05 1.78 1.72 1.80 1.80 0.09", "86 (Ga2Zn) 1.85 2.01 4.22 3.93 4.41 4.24 0.35", "87 (GaZn3) 1.81 2.21 -3.36 -3.24 -3.47 -3.37 0.48", "88 (GaZn2) 1.85 1.91 4.87 4.56 4.97 4.87 0.26", "89 (Zn4) 1.94 2.02 -2.50 -2.44 -2.52 -2.50 0.63", "90 (Ga3) 1.84 1.96 3.95 3.65 4.11 3.97 0.35", "91 (Ga3) 1.86 1.91 6.01 5.66 6.21 6.03 0.23", "92 (GaZn2) 1.81 2.10 -2.67 -2.57 -2.79 -2.68 0.82", "93 (Zn4) 1.89 2.12 2.15 2.01 2.19 2.16 0.92", "94 (Ga2Zn) 1.83 2.00 4.34 3.94 4.56 4.35 0.73", "95 (GaZn3) 1.83 2.47 4.49 4.24 4.61 4.48 0.43", "96 (GaZn3) 1.85 2.07 2.58 2.43 2.70 2.59 0.85", "97 (GaZn3) 1.91 2.02 -1.54 1.55 -1.56 -1.54 0.99", "98 (GaZn3) 1.89 2.29 2.91 2.83 2.96 2.89 0.45", "99 (Zn4) 1.87 2.11 2.67 2.51 2.71 2.67 0.40", "100 (GaZn3) 1.85 2.23 -1.94 -1.75 -2.09 -1.95 0.41", "101 (GaZn3) 1.84 2.05 -2.11 -2.00 -2.22 -2.13 0.83", "102 (Zn4) 1.91 2.08 -2.41 -2.29 -2.46 -2.41 0.30", "103 (GaZn2) 1.87 2.03 4.81 4.54 4.94 4.81 0.63", "104 (Zn4) 1.90 2.04 1.88 1.69 1.99 1.87 0.29", "105 (Ga2Zn) 1.83 1.98 5.76 5.35 5.98 5.77 0.21", "106 (GaZn3) 1.82 2.19 -2.51 -2.32 -2.66 -2.53 0.62", "107 (Ga2Zn) 1.85 1.96 4.11 3.80 4.28 4.12 0.44", "108 (Ga2Zn) 1.85 1.90 5.74 5.40 5.88 5.76 0.68", "109 (Ga2Zn2) 1.86 2.24 -3.59 -3.41 -3.73 -3.60 0.22", "110 (Ga2Zn) 1.88 1.94 5.36 4.99 5.54 5.36 0.23", "111 (Zn4) 1.94 2.04 -1.51 -1.57 -1.48 -1.49 0.21", "112 (GaZn3) 1.85 2.13 -2.27 -2.12 -2.40 -2.29 0.82", "113 (Ga2Zn) 1.86 1.98 4.37 3.93 4.60 4.38 0.84", "114 (GaZn2) 1.81 1.97 5.13 4.77 5.30 5.13 0.27", "115 (GaZn3) 1.87 2.06 -2.32 -2.22 -2.41 -2.33 0.09", "116 (GaZn3) 1.87 2.18 2.26 2.20 2.31 2.26 0.24", "117 (Zn4) 1.85 2.48 3.22 3.04 3.31 3.22 0.68", "118 (GaZn3) 1.84 2.14 -1.55 -1.49 -1.63 -1.56 0.15", "119 (Zn4) 1.93 2.07 -1.63 -1.58 -1.62 -1.62 0.51", "120 (Zn4) 1.96 2.00 2.20 2.14 2.22 2.20 0.77", "121 (GaZn2) 1.83 1.96 4.53 4.20 4.69 4.53 0.67", "122 (GaZn3) 1.84 2.34 -2.72 -2.51 -2.88 -2.73 0.68", "123 (Ga2Zn2) 1.90 2.09 2.50 2.32 2.61 2.50 0.54", "124 (GaZn2) 1.81 1.98 5.17 4.75 5.38 5.18 0.66", "125 (Zn4) 1.87 2.16 1.96 1.85 2.01 1.96 0.87", "126 (Zn3) 1.88 1.93 5.09 4.64 5.32 5.09 0.73", "127 (Zn3) 1.83 1.97 5.18 4.84 5.35 5.19 0.88", "128 (Ga2Zn) 1.84 1.89 4.97 4.64 5.17 4.98 0.55", "129 (GaZn2) 1.82 1.96 4.85 4.60 4.99 4.86 0.72", "130 (Zn3) 1.91 1.95 2.57 2.40 2.67 2.57 0.53", "131 (GaZn3) 1.86 2.16 3.20 3.04 3.26 3.19 0.78", "132 (Ga3Zn) 1.88 2.12 2.89 2.76 2.98 2.89 0.53", "133 (Ga2Zn) 1.84 1.94 5.57 5.14 5.77 5.58 0.15", "134 (Zn4) 1.91 2.01 -1.71 1.63 -1.77 -1.71 0.98", "135 (GaZn2) 1.84 2.12 3.21 3.04 3.32 3.22 0.80", "136 (Ga2Zn) 1.80 2.01 -4.72 -4.44 -4.93 -4.75 0.90", "137 (GaZn3) 1.87 2.12 5.29 4.99 5.46 5.29 0.90", "138 (GaZn2) 1.82 1.92 5.64 5.18 5.84 5.65 0.27", "139 (Zn4) 1.93 2.26 3.85 3.71 3.92 3.83 0.35", "140 (Ga2Zn) 1.84 1.95 6.28 5.84 6.50 6.30 0.48", "141 (GaZn3) 1.83 2.26 3.77 3.58 3.89 3.76 0.90", "142 (Ga2Zn2) 1.86 2.45 -3.64 -3.45 -3.80 -3.66 0.74", "143 (GaZn3) 1.82 2.40 4.39 4.11 4.56 4.39 0.13", "144 (Ga2Zn) 1.83 1.96 5.60 5.26 5.78 5.61 0.20", "145 (Ga2Zn) 1.87 1.98 3.78 3.49 3.95 3.79 0.60", "146 (Ga2Zn) 1.83 2.04 -4.47 -4.19 -4.67 -4.49 0.98", "147 (Ga2Zn) 1.84 1.91 3.66 3.47 3.80 3.67 0.45", "148 (Zn4) 1.94 2.23 -0.60 -0.55 0.67 -0.61 0.99", "149 (Zn4) 1.87 2.06 -2.73 -2.59 -2.82 -2.73 0.40", "150 (GaZn2) 1.86 1.95 4.33 4.04 4.52 4.32 0.41", "151 (GaZn3) 1.86 2.04 2.48 2.34 2.59 2.49 0.62", "152 (GaZn3) 1.88 2.04 -3.44 -3.34 -3.55 -3.45 0.30", "153 (GaZn2) 1.80 1.95 4.92 4.54 5.10 4.93 0.29", "154 (Ga2Zn) 1.83 2.00 5.39 4.99 5.57 5.40 0.26", "155 (GaZn2) 1.81 1.98 4.60 4.34 4.75 4.60 0.43"], "mean_size_of_C_Q_MHz": {"all": {"r²SCAN": 3.61, "LAK": 3.39, "HSE06": 3.74, "semicore r²SCAN": 3.62}, "the 39 with 3 metals": {"r²SCAN": 4.75, "LAK": 4.42, "HSE06": 4.93, "semicore r²SCAN": 4.76}, "the 45 with 4 metals": {"r²SCAN": 2.62, "LAK": 2.5, "HSE06": 2.71, "semicore r²SCAN": 2.63}}}, "run_times": ["r²SCAN ground state, with core levels and field gradients, in VASP (156 atoms): 521 s on 16 vCPUs (Intel Xeon).", "LAK ground state, with core levels and field gradients, in VASP (156 atoms): 581 s on 16 vCPUs (AMD EPYC).", "HSE06 ground state, with core levels and field gradients, in VASP (156 atoms): 2,878 s on 16 vCPUs (AMD EPYC).", "semicore r²SCAN ground state, with core levels and field gradients, in VASP (156 atoms): 3,112 s on 16 vCPUs (AMD EPYC)."]}